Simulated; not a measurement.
{"material": "amorphous Pb₅₀Ta₅₀ oxide", "nominal_atomic_percent": {"O": 63.64, "Pb": 18.18, "Ta": 18.18}, "how_its_cells_were_made": "The learned potential PET-MAD-S 1.6 cooled 6 melts of about 99 atoms (starting temperature 4300 to 4500 K) at 94 to 99 K/ps, with its pressure corrected to DFT's, to 45% of their starting temperature, and then to 300 K in a few ps. VASP, in r²SCAN+rVV10 without spin, then relaxed each glass's atoms and volume at 0 K. Springs kept the hot anions from pairing. So fast a quench leaves more disorder than a real glass has, and the composition may really crystallise or unmix.", "cell": "Number 3 of 6. One cell's values scatter about the glass's.", "atoms_in_the_cell": {"O": 63, "Pb": 18, "Ta": 18}, "structure": {"method": "A learned potential's quench, last relaxed in r²SCAN+rVV10 by our DFT code.", "cubic_cell_side_angstrom": 11.77, "positions_angstrom": {"O": [[4.86, 10.09, 5.27], [0.47, 11.12, 9.07], [1.65, 8.64, 8.01], [3.02, 5.42, 4.06], [9.99, 4.29, 11.64], [10.58, 1.21, 7.11], [6.83, 0.24, 3.69], [1.68, 4.47, 10.67], [8.04, 7.6, 8.25], [8.96, 2.14, 4.24], [5.05, 4.2, 6.32], [10.09, 5.82, 8.63], [4.23, 0.82, 8.9], [4.31, 8.06, 7.33], [3.59, 3.7, 8.62], [8.16, 5.93, 1.77], [3.32, 6.45, 1.47], [2.57, 9.19, 0.68], [10.39, 1.82, 10.49], [2.85, 10.52, 10.0], [1.77, 1.02, 2.2], [11.21, 11.74, 4.49], [10.52, 4.2, 3.24], [11.74, 10.41, 6.46], [3.76, 11.75, 0.96], [8.18, 8.88, 5.35], [3.65, 2.95, 3.58], [10.63, 7.98, 7.04], [6.09, 6.81, 6.01], [5.25, 9.23, 9.55], [3.14, 7.43, 9.89], [5.3, 4.65, 2.06], [9.28, 11.6, 2.67], [1.92, 11.42, 5.14], [10.76, 8.9, 4.15], [1.75, 1.14, 7.39], [4.48, 4.75, 11.21], [9.91, 9.61, 8.9], [3.38, 3.09, 1.03], [7.54, 1.19, 10.36], [9.08, 7.2, 10.97], [5.77, 1.91, 1.74], [11.01, 6.61, 1.42], [7.24, 3.91, 11.54], [4.09, 0.29, 3.7], [2.99, 6.02, 6.69], [0.57, 11.32, 0.09], [1.35, 4.54, 1.99], [4.64, 1.28, 6.21], [8.69, 3.43, 9.1], [11.61, 7.95, 9.57], [2.13, 1.75, 10.31], [9.43, 6.22, 4.79], [1.55, 8.53, 5.07], [7.02, 11.11, 0.97], [3.33, 10.67, 7.47], [7.41, 4.47, 4.31], [1.2, 10.21, 2.74], [8.66, 1.99, 1.02], [9.7, 3.95, 6.36], [0.48, 2.35, 5.07], [4.89, 2.32, 10.88], [5.61, 5.86, 8.82]], "Pb": [[5.54, 11.6, 10.85], [6.57, 8.98, 7.15], [1.7, 7.24, 0.1], [5.54, 2.44, 8.14], [5.85, 2.54, 4.47], [0.16, 5.9, 3.36], [1.31, 6.38, 8.51], [11.12, 1.65, 2.94], [0.32, 3.17, 0.21], [3.53, 7.65, 4.92], [8.87, 11.65, 5.0], [6.61, 6.26, 3.32], [10.38, 11.31, 10.74], [5.3, 6.92, 10.77], [8.09, 5.15, 7.68], [2.73, 3.76, 5.77], [5.46, 10.35, 3.02], [10.82, 3.18, 8.31]], "Ta": [[5.61, 3.47, 0.52], [0.59, 9.97, 4.5], [3.21, 4.8, 2.3], [4.88, 5.94, 7.12], [9.73, 7.94, 5.39], [3.74, 11.47, 5.78], [1.98, 10.86, 1.11], [3.55, 1.5, 2.26], [2.45, 0.35, 9.04], [9.52, 5.95, 0.57], [9.21, 3.99, 4.57], [9.68, 7.56, 9.17], [7.76, 0.63, 2.0], [11.73, 9.55, 8.18], [3.55, 9.04, 8.82], [8.63, 2.57, 10.83], [0.3, 0.85, 6.11], [3.24, 3.45, 10.39]]}}, "density": {"method": "The volume that VASP's r²SCAN+rVV10 gave after the learned potential's quench.", "known_error": "It was 4% from the measured density (root mean square) in 45 oxide glasses and dense films.", "g_per_cm3": 8.14}, "thermal_conductivity": {"method": "Calculated by the harmonic theory of Allen and Feldman, in r²SCAN+rVV10 without spin, by our plane-wave PAW DFT code. That relaxed the cell's atoms again at its volume, to 0.003 eV/Å, and found its force constants by perturbation theory, at 500 eV and Γ. They were interpolated to 4×4×4 wavevectors, with the long-ranged forces of the Born charges. A mode's diffusivity sums its couplings to the others by the heat flux, and we gave that sum's delta function a Gaussian's standard deviation of 0.85 meV, which is four spacings of the lower half of the modes. The modes have Bose–Einstein statistics, and the structure is frozen at every temperature. Anharmonicity, the long free paths of sound waves, any electrons' heat and a film's interfaces are left out.", "known_error": "It usually reads low, and it failed its check on films. For about 55 bulk oxide glasses at room temperature, it gave a median 0.8 of the measured value, and 0.65 to 1.1 for eight in ten. About a quarter of those were measured as diffusivities, which we multiplied by our own heat capacities. For 19 oxide and nitride films the median was 0.8 too, but that range was 0.5 to 1.6, and it predicted the changes between one laboratory's films no better than assuming none. In–Zn and In–Ga–Zn oxides read 0.45 to 0.75, and no oxide of Hf or Zr could be checked. Other temperatures are nearly unchecked, and the cold values can be much lower still, as Si₃N₄'s was at 100 K.", "at_300_k_w_per_m_k": 0.455, "along_x_y_and_z_at_300_k_w_per_m_k": [0.426, 0.477, 0.463], "by_temperature_w_per_m_k": {"100 K": 0.257, "150 K": 0.334, "200 K": 0.388, "250 K": 0.427, "300 K": 0.455, "400 K": 0.491, "500 K": 0.512, "600 K": 0.524}}, "dielectric_response": {"method": "Perturbation theory in r²SCAN+rVV10 by our DFT code, on a shifted 2×2×2 mesh, with the ions' part from the harmonic modes at Γ. One soft mode can dominate that part in a cell.", "known_error": "These weren't themselves checked against measurements. In 356 oxide cells both constants were a median 2% above those of a method in VASP, whose static constant erred by about 25% against measured oxides. That one was 1.6 to 1.8 times too high for five of nine films with much La or Zr, and only 0.4 to 0.6 of the four highest measured constants, those of Nb₂O₅, SrTa₂O₆, LaLuO₃ and a bismuth borate.", "electronic_dielectric_constant": 4.44, "static_dielectric_constant": 24.7, "mean_born_charges_e": {"O": -2.49, "Pb": 3.21, "Ta": 5.5}}, "run_times": ["r²SCAN+rVV10 relaxation, perturbation theory with a field and Allen–Feldman sums in our DFT code (99 atoms): 689 s on 16 vCPUs (AMD EPYC)."]}